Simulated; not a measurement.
{"formula": "V8GaC4", "space_group": "C2/m", "property": "surface energy and work function", "of": {"face": "(0 0 1)", "terminations": ["Ga, with V at 0.56 Å beneath it as cut", "V, with C at 0.66 Å beneath it as cut"]}, "method": {"name": "r²SCAN on a slab", "program": "dft", "known_error": "In our r²SCAN tests, work functions were 0.2 eV too low on average and up to 0.7 (37 faces of 16 crystals), and five elements' mean surface energies within 21% of measurement; compounds' are untested."}, "notes": ["The surface stress is rough: in our test on one face of a metal, it went from 0.8 to 1.9 N/m with the mesh and the thickness.", "The slab's two sides differ, so its energy and stress are their means, and any pair of numbers is in the order of the terminations.", "The slab is bare and stoichiometric. A learned potential (PET-OMat) chose its cut and starting positions, from which r²SCAN relaxed it, with its middle held. A reconstruction may have been missed, and no other thickness was tried."], "values": {"mean_surface_energy_J_per_m2": 2.55, "work_function_eV": [4.51, 3.78], "mean_tensile_surface_stress_averaged_over_directions_N_per_m": 1.1, "outer_atoms_move_out_from_slab_middle_A": [{"Ga": -0.3}, {"V": -0.26}]}, "structure": {"cell": {"a": 13.731, "b": 2.862, "c": 9.438, "beta": 128.69}, "sites": [["V", "4i", 0.0398, 0, 0.7494], ["V", "4i", 0.2953, 0, 0.9233], ["V", "4i", 0.3312, 0, 0.6634], ["V", "4i", 0.381, 0, 0.4177], ["Ga", "2a", 0, 0, 0], ["C", "4i", 0.1453, 0, 0.461], ["C", "4i", 0.3331, 0, 0.1667]], "relaxed_in": "r²SCAN", "starting_structure": "a calculated one from the Alexandria database", "slab": {"atoms": 26, "thickness_A": 14.7, "surface_cell": {"a": 2.86, "b": 7.01, "gamma": 101.8}}}, "ground_state": {"method": "r²SCAN", "program": "dft", "energy_above_hull_meV_per_atom": 41, "magnetic_order": "none"}, "notes_on_the_results": {"notes": ["The cut breaks 30.5 V–V (2.82 Å), 25.4 V–Ga (2.74 to 2.88 Å) and 10.2 V–C (2.01 Å) bonds per nm², for the two new faces together.", "Another cut of this face gives 2.51 J/m²."]}, "run_times": {"this_property": ["The learned potential PET-OMat, first guess at the structure, which DFT may not use (13 atoms): 9 s on 4 vCPUs (Intel Xeon).", "The learned potential PET-OMat, screening and relaxations of candidate slabs, 4 runs (at most 112 atoms): from 36 s (1 face) to 4.3 min (16 faces) on 16 vCPUs, summing to 6.5 min.", "r²SCAN relaxation in a fixed cell, 4 runs (cell with vacuum): from 49 s (26 atoms, 78 k-points, 4 steps) to 2.7 min (104 atoms, 18 k-points, 7 steps) on 16 vCPUs, summing to 7.3 min.", "r²SCAN single point, 8 runs: from 37 s (52 atoms, 76 k-points, cell with vacuum) to 2.1 min (13 atoms, 1,656 k-points) on 16 vCPUs, summing to 13 min.", "Together these used 7.1 vCPU-hours.", "These runs were for 4 cuts of its faces together."]}}